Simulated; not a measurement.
{"formula": "MnPtHfO6", "space_group": "P4_2nm", "property": "magnetic ordering temperature, exchange couplings and magnons", "method": {"name": "r²SCAN+U (U = 1.7 eV on Mn) fit to collinear orders' energies, with a classical Monte Carlo", "program": "The DFT code and UppASD 6.0.2", "known_error": "On oxides and fluorides with a U it was mostly too low, and came within a quarter of the measured ordering temperature for 7 of 9 in our first test but only 1 of 11 in a second, where it gave 0.1 to 2 times the measured one, and it was far too high for a ferromagnetic iodide."}, "notes": ["These values belong to the calculated collinear order, which may well not be the real one, and another order would have others.", "The couplings are from the energies of collinear orders, with the relaxed crystal held. 14 runs were made, in cells of up to 36 atoms. The k-meshes have 50 to 100 points.", "The model leaves out anisotropy, which can hold a collinear order against a small gain.", "The Curie–Weiss temperature is much rougher than an ordering temperature, and can have the wrong sign where couplings compete.", "A coupling's neighbours are the number of such pairs that an atom of its first site has, on average.", "With the same couplings, quantum spins S would have mean-field and Curie–Weiss temperatures (S + 1)/S times as large as these classical ones.", "With a U the couplings and magnons may still be too strong. Classical spins order too low, which can hide that in the temperature.", "The values leave out spin–orbit coupling.", "The remaining notes are on the crystal's structure and ground state.", "In our tests on oxides, the gap in r²SCAN with a U missed measured ones by 0.5 eV on average, and was about as often too wide as too narrow.", "r²SCAN+U can choose the wrong magnetic order, or give one to a crystal that really has none."], "caution": "Some of these results are doubtful; see the notes after them.", "structure": {"cell": {"a": 4.623, "c": 9.202}, "sites": [["Mn", "2a", 0, 0, 0], ["Pt", "2a", 0, 0, 0.3369], ["Hf", "2a", 0, 0, 0.6658], ["O", "4c", 0.1834, 0.1834, 0.1615], ["O", "4c", 0.1935, 0.1935, 0.8425], ["O", "4c", 0.208, 0.208, 0.5011]], "relaxed_in": "r²SCAN+U (U = 1.7 eV on Mn)", "starting_structure": "a calculated one from the Alexandria database"}, "values": {"neel_temperature_K": null, "mean_field_temperature_K": null, "curie_weiss_temperature_K": -48, "model_keeps_the_order": false, "magnon_bandwidth_meV": null, "mean_spins_with_what_they_induce_μB": {"Mn": 3.0}, "chief_couplings": [{"pair": "Mn–Mn", "distance_Å": 4.62, "neighbours": 4, "spins": "half opposed", "J_meV": -0.34}, {"pair": "Mn–Mn", "distance_Å": 5.64, "neighbours": 4, "spins": "half opposed", "J_meV": -1.07}, {"pair": "Mn–Mn", "distance_Å": 5.64, "neighbours": 4, "spins": "half opposed", "J_meV": -0.04}, {"pair": "Mn–Mn", "distance_Å": 6.54, "neighbours": 2, "spins": "opposed", "J_meV": -3.31}, {"pair": "Mn–Mn", "distance_Å": 9.2, "neighbours": 2, "spins": "parallel", "J_meV": -0.02}]}, "ground_state": {"method": "r²SCAN+U", "program": "dft", "energy_above_hull_meV_per_atom": 67, "magnetic_order": "antiferromagnetic"}, "notes_on_the_results": {"notes": ["They are fitted to E = −Σ J e·e over pairs of unit vectors, so a positive J favours parallel spins. There are 5 couplings, out to 9.2 Å, which take in those of longer bonds. The fit has no separate term for 3 bonds within that reach, the shortest at 6.54 Å, so their couplings are either missing or taken in by others. The fit misses the energies by 0.00 meV per spin, where those energies span 9.6 meV per spin.", "All of one atom's couplings add up to: Mn +6.59 meV. In such a sum each counts as positive where it favours this order. In the model, parallel spins lie 9.5 meV per spin above this order, with the structure held.", "Cooled in UppASD, the model ends in a spiral or canted state, 0.21 meV per spin below this order. That gain is 6.0% of the cooled state's energy. In that state the Mn–Mn pairs at 5.64 Å that are parallel in this order have a mean cosine of −0.03, and the Mn–Mn pairs at 5.64 Å that are opposed in this order have a mean cosine of −0.02.", "In a classical Monte Carlo (UppASD) the cooled state orders at 4.0 K, against 27 K in mean field. Since that state isn't the collinear order that was calculated, neither of its temperatures is given as a value. Many other orders have almost the same energy, and the order in which the simulated sample began may only be frozen in, so the Monte Carlo's figure is an upper bound."]}, "run_times": {"this_property": ["r²SCAN+U single point, 12 runs (36 atoms, spin-polarised): from 21 s (50 k-points) to 54 s (60 k-points) on 16 vCPUs (AMD EPYC), summing to 6.6 min.", "r²SCAN+U single point, 2 runs (18 atoms, 100 k-points, spin-polarised): 35 to 50 s each on 4 vCPUs (AMD EPYC).", "UppASD, classical Heisenberg Monte Carlo temperature scan with the model's ground state (4 spins and 32 couplings per cell, supercells of some thousands of spins): 51 s on 16 vCPUs (AMD EPYC).", "Together these used 2.1 vCPU-hours."]}}